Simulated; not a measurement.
{"series": "Crystals of M(C5H3BrI)(C5H5) (C5H3BrI is Brc1c[cH-]cc1I; C5H5 is c1cc[cH-]c1)", "what_changes": "the metal M, or the crystal's form", "about": "These values are gathered from the members' own records, and the series may have further members that aren't given here. A pair of members is compared in the methods that have both. The methods disagree on it if two put it in opposite orders, each by more than any stated margin, and it's otherwise too close to tell if one is within that margin. Signs are counted likewise. A percentage is null where the mean size is within the margin. Agreement between methods doesn't show that they're right.", "quantities": [{"quantity": "the static energy of sublimation, in kJ/mol", "methods_and_checks": ["Plane-wave PAW DFT in VASP 6.6.1, at 520 eV, without spin–orbit coupling. rev-vdW-DF2 relaxed the crystal, with its cell and in its starting symmetry unless a mode at Γ proved clearly unstable, and the free molecule. r²SCAN-D4, r²SCAN+rVV10 and, in all but the dearest crystals, PBE0-D4 are single points on those structures. The compound is taken to stay this crystal and to evaporate whole: melting, other crystal forms, the loss of a ligand and decomposition weren't calculated, so a value doesn't show that it can be sublimed. In a check against measurements, rev-vdW-DF2 met our marks for enthalpies and temperatures, but missed our mark for changes between like compounds. They're mostly halides, carbonyls, cyclopentadienyls and β-diketonates, with no amide or alkoxide. Some vibrations, single points and gases' shapes were redone after its first scores. On 69 measured crystals the enthalpy's mean error was 13% in rev-vdW-DF2, 13% in r²SCAN-D4, 19% in r²SCAN+rVV10 and 11% in PBE0-D4, with biases of +8%, +3%, +17% and +3%. Part of that is the measurements', as two of one compound differ by 13% on average, in the 39 that have several. In rev-vdW-DF2 the change between 92 like pairs was off by 14 kJ/mol (81% of its mean size), with the right sign in 40 of the 53 changes of 10 kJ/mol or more. On 29, the kelvins at which a measured pressure is reached were off by 8%, 12%, 8% and 12%, in that order of methods, and the pressures by a mean 1.0, 1.6, 1.0 and 1.7 powers of ten. For the 16 metal-organics, hypothetical packings included, log10 of the calculated pressure over the measured one averaged +1.2, +1.9, +0.1 and +2.4, and 9 M(acac)3's entropies of sublimation were 12 to 20% too high, which r²SCAN+rVV10's high enthalpies offset. Hypothetical packings were off by 24% in 25 enthalpies and 15% in 6 temperatures, in rev-vdW-DF2. The worst temperature, ZrBr4's, was off by -44%."], "members": [{"member": "Fe(C5H3BrI)(C5H5) in P2_12_12_1, COD 4080085", "rev-vdW-DF2": 100.1, "r²SCAN-D4": 87.3, "r²SCAN+rVV10": 101.9, "PBE0-D4": 94.8}, {"member": "Ru(C5H3BrI)(C5H5) in P2_12_12_1, hypothetical, packed as its analogue in COD 4080085", "rev-vdW-DF2": 104.2, "r²SCAN-D4": 91.4, "r²SCAN+rVV10": 106.7, "PBE0-D4": 99.0}], "agreement": {"margin": 2.0, "all methods": {"on_each_member's_sign": {"agree": 2, "disagree": 0}, "on_each_pair's_order": {"agree": 1, "disagree": 0}}, "r²SCAN-D4 against rev-vdW-DF2": {"on_each_member's_sign": {"agree": 2, "disagree": 0}, "on_each_pair's_order": {"agree": 1, "disagree": 0}, "mean_difference": -12.8, "mean_absolute_difference_as_percent_of_the_mean_size": 12.5, "mean_absolute_difference_in_changes_between_members_as_percent_of_their_mean_size": 0.0}, "r²SCAN+rVV10 against rev-vdW-DF2": {"on_each_member's_sign": {"agree": 2, "disagree": 0}, "on_each_pair's_order": {"agree": 1, "disagree": 0}, "mean_difference": 2.15, "mean_absolute_difference_as_percent_of_the_mean_size": 2.1, "mean_absolute_difference_in_changes_between_members_as_percent_of_their_mean_size": 17.1}, "PBE0-D4 against rev-vdW-DF2": {"on_each_member's_sign": {"agree": 2, "disagree": 0}, "on_each_pair's_order": {"agree": 1, "disagree": 0}, "mean_difference": -5.25, "mean_absolute_difference_as_percent_of_the_mean_size": 5.1, "mean_absolute_difference_in_changes_between_members_as_percent_of_their_mean_size": 2.4}}}, {"quantity": "the temperature at which the crystal's vapour pressure is 133 Pa, in K", "methods_and_checks": ["Plane-wave PAW DFT in VASP 6.6.1, at 520 eV, without spin–orbit coupling. rev-vdW-DF2 relaxed the crystal, with its cell and in its starting symmetry unless a mode at Γ proved clearly unstable, and the free molecule. r²SCAN-D4, r²SCAN+rVV10 and, in all but the dearest crystals, PBE0-D4 are single points on those structures. The compound is taken to stay this crystal and to evaporate whole: melting, other crystal forms, the loss of a ligand and decomposition weren't calculated, so a value doesn't show that it can be sublimed. Every method shares rev-vdW-DF2's harmonic vibrations. The crystal has no thermal expansion or disorder, which overstates the entropy of sublimation and the pressure. The gas is ideal, with one conformer and any mirror image. Above its melting point the real pressure is the liquid's, which is lower. In a check against measurements, rev-vdW-DF2 met our marks for enthalpies and temperatures, but missed our mark for changes between like compounds. They're mostly halides, carbonyls, cyclopentadienyls and β-diketonates, with no amide or alkoxide. Some vibrations, single points and gases' shapes were redone after its first scores. On 69 measured crystals the enthalpy's mean error was 13% in rev-vdW-DF2, 13% in r²SCAN-D4, 19% in r²SCAN+rVV10 and 11% in PBE0-D4, with biases of +8%, +3%, +17% and +3%. Part of that is the measurements', as two of one compound differ by 13% on average, in the 39 that have several. In rev-vdW-DF2 the change between 92 like pairs was off by 14 kJ/mol (81% of its mean size), with the right sign in 40 of the 53 changes of 10 kJ/mol or more. On 29, the kelvins at which a measured pressure is reached were off by 8%, 12%, 8% and 12%, in that order of methods, and the pressures by a mean 1.0, 1.6, 1.0 and 1.7 powers of ten. For the 16 metal-organics, hypothetical packings included, log10 of the calculated pressure over the measured one averaged +1.2, +1.9, +0.1 and +2.4, and 9 M(acac)3's entropies of sublimation were 12 to 20% too high, which r²SCAN+rVV10's high enthalpies offset. Hypothetical packings were off by 24% in 25 enthalpies and 15% in 6 temperatures, in rev-vdW-DF2. The worst temperature, ZrBr4's, was off by -44%."], "members": [{"member": "Fe(C5H3BrI)(C5H5) in P2_12_12_1, COD 4080085", "rev-vdW-DF2": 366.0, "r²SCAN-D4": 317.0, "r²SCAN+rVV10": 373.0, "PBE0-D4": 345.0}, {"member": "Ru(C5H3BrI)(C5H5) in P2_12_12_1, hypothetical, packed as its analogue in COD 4080085", "rev-vdW-DF2": 371.0, "r²SCAN-D4": 322.0, "r²SCAN+rVV10": 380.0, "PBE0-D4": 351.0}], "agreement": {"margin": 5.0, "all methods": {"on_each_member's_sign": {"agree": 2, "disagree": 0}, "on_each_pair's_order": {"agree": 0, "disagree": 0, "too_close_to_tell": 1}}, "r²SCAN-D4 against rev-vdW-DF2": {"on_each_member's_sign": {"agree": 2, "disagree": 0}, "on_each_pair's_order": {"agree": 0, "disagree": 0, "too_close_to_tell": 1}, "mean_difference": -49.0, "mean_absolute_difference_as_percent_of_the_mean_size": 13.3, "mean_absolute_difference_in_changes_between_members_as_percent_of_their_mean_size": null}, "r²SCAN+rVV10 against rev-vdW-DF2": {"on_each_member's_sign": {"agree": 2, "disagree": 0}, "on_each_pair's_order": {"agree": 0, "disagree": 0, "too_close_to_tell": 1}, "mean_difference": 8.0, "mean_absolute_difference_as_percent_of_the_mean_size": 2.2, "mean_absolute_difference_in_changes_between_members_as_percent_of_their_mean_size": null}, "PBE0-D4 against rev-vdW-DF2": {"on_each_member's_sign": {"agree": 2, "disagree": 0}, "on_each_pair's_order": {"agree": 0, "disagree": 0, "too_close_to_tell": 1}, "mean_difference": -20.5, "mean_absolute_difference_as_percent_of_the_mean_size": 5.6, "mean_absolute_difference_in_changes_between_members_as_percent_of_their_mean_size": null}}}]}